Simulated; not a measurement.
{"formula": "Ag3ClF4", "space_group": "Cc", "property": "relaxed structure and formation energy", "method": {"name": "r²SCAN", "program": "dft", "known_error": "On oxides and halides in our tests, it missed measured formation enthalpies by 0.07 eV per atom and volumes by 1% on average. Its competing phases and elements may have used any of our builds. Put on one zero, their energies agreed within 0.13 meV per atom in nine of ten, but about one magnetic run in fifty ended in another state."}, "notes": ["DFT took every step of the relaxation. No distortion of lower symmetry was looked for, except any that an order of spins or orbitals brings, so the crystal may be unstable against one.", "The hull is built from a list of measured and predicted phases of these elements, in the same method. Most of those were relaxed by a learned potential and then loosely by DFT, which in a few left the potential's cell as it was.", "In our tests the cohesive energies of 22 transition metals missed by 0.4 eV per atom on average, and a compound carries its elements' errors in proportion.", "A label such as Ag1 counts that element's sites, in the structure's order.", "The formation energy is relative to fcc Ag, Cl₂ molecules and F₂ molecules.", "r²SCAN can choose the wrong magnetic order, or give one to a crystal that really has none."], "caution": "Some of these results are doubtful; see the notes after them.", "structure": {"cell": {"a": 13.103, "b": 5.802, "c": 7.656, "beta": 111.77}, "sites": [["Ag", "4a", 0, -0.0014, 0], ["Ag", "4a", 0.1017, 0.4919, 0.2313], ["Ag", "4a", 0.3032, -0.0013, 0.1272], ["Cl", "4a", 0.3047, 0.2649, 0.8788], ["F", "4a", 0.0962, 0.317, 0.4779], ["F", "4a", 0.1832, 0.2031, 0.1797], ["F", "4a", 0.4176, 0.2116, 0.5692], ["F", "4a", 0.5159, 0.2871, 0.2694]], "relaxed_in": "r²SCAN", "before_relaxation": {"source": "a calculated one from the Alexandria database", "space_group": "Cc", "cell": {"a": 12.152, "b": 6.013, "c": 8.566, "beta": 110.22}, "sites": [["Ag", "4a", 0, 0.0025, 0], ["Ag", "4a", 0.1071, 0.4845, 0.2113], ["Ag", "4a", 0.3551, 0.0055, 0.2611], ["Cl", "4a", 0.3049, 0.3709, 0.8521], ["F", "4a", 0.0674, 0.2939, 0.4444], ["F", "4a", 0.1664, 0.1482, 0.1422], ["F", "4a", 0.4331, 0.195, 0.5583], ["F", "4a", 0.4935, 0.2532, 0.2475]]}}, "values": {"formation_energy_eV_per_atom": -1.141, "energy_above_hull_meV_per_atom": 16, "cohesive_energy_eV_per_atom": 2.82, "band_gap_eV": 0.13, "gap_is_direct": false, "least_direct_gap_eV": 0.21, "density_g_per_cm3": 5.35, "volume_Å3_per_atom": 16.89, "magnetic_order": "ferrimagnetic", "kind_of_order_is_decided_in_this_method": true, "net_moment_μB_per_formula_unit": 0.0, "dimensions_of_bonding": 3, "is_polar": true, "nearest_neighbours_Å": {"Ag–F": 2.1, "Ag–Cl": 2.45}, "neighbours": {"Ag1": "5 F at 2.17 to 2.57 Å and 1 Cl at 2.74 Å [AgF₅Cl octahedron, uneven bonds, angles 77 to 111°]", "Ag2": "5 F (4 at 2.10 to 2.21 and 1 at 2.56 Å) and 1 Cl at 2.85 Å [AgF₅Cl octahedron, uneven bonds, angles 80 to 102°]", "Ag3": "2 F at 2.10 and 2.12 Å (178° apart) and 2 Cl at 2.45 and 2.46 Å [AgF₂Cl₂ square]", "Cl": "4 Ag at 2.45 to 2.85 Å", "F1 and F4": "3 Ag at 2.13 to 2.34 Å", "F2 and F3": "3 Ag (2 at 2.10 to 2.17 and 1 at 2.56 to 2.57 Å, the nearest two 161 to 164° apart)"}, "shortest_distances_of_other_pairs_Å": {"Ag–Ag": 3.37}, "lowest_mixture_of_other_formulas": [{"formula": "AgF2", "space_group": "Pbca", "share_of_atoms": 0.75, "formation_energy_eV_per_atom": -1.328, "structure_is_from": "the Materials Project"}, {"formula": "AgCl", "space_group": "Fm-3m", "share_of_atoms": 0.25, "formation_energy_eV_per_atom": -0.642, "structure_is_from": "the Materials Project"}], "energy_above_that_mixture_meV_per_atom": 16}, "notes_on_the_results": {"notes": ["The crystal's relaxation moved far from the starting structure.", "Through their 1 Cl and 5 F, Ag1 and Ag2 each share edges with 2 Ag, and corners with 9 Ag (Ag–F/Cl–Ag 104 to 164°). Through its 2 Cl and 2 F, Ag3 shares corners with 10 Ag (Ag–F/Cl–Ag 102 to 164°).", "Another structure of this formula, one from Alexandria in space group Cc too but with its atoms arranged differently, lies 28 meV per atom above the crystal.", "The band gap is indirect, from the zone-boundary point k = (1, 0, 0) to a point near k = (0.19, 0.37, −0.24). Both edges of the gap belong to the spin of the negative moments. The least direct gap within one spin lies at a point near k = (0.01, 0.29, −0.02). Here k is in the reciprocal axes of the conventional cell.", "Without a U, the gap in r²SCAN of a compound with moments on an open d shell can be several times too narrow."]}, "run_times": {"relaxation_and_ground_state": ["The learned potential PET-MAD, first guess at the structure, which DFT may not use (16 atoms): 17 s on 4 vCPUs (AMD EPYC).", "r²SCAN single point, 28 runs: from 13 s (16 atoms, 48 k-points, light settings) to 4.7 min (16 atoms, 72 k-points, spin-polarised, light settings) on 4 vCPUs, summing to 29 min.", "r²SCAN single point, 3 runs (spin-polarised): from 4 s (32 atoms, 24 k-points, light settings) to 4 s (16 atoms, 240 k-points) on one H100 GPU, summing to 12 s.", "r²SCAN single point, 11 runs (spin-polarised): from 9 s (32 atoms, 24 k-points, light settings) to 4.8 min (32 atoms, 120 k-points) on 16 vCPUs, summing to 11 min.", "r²SCAN relaxation, 2 runs (16 atoms, spin-polarised): 36 s (36 k-points, 2 steps) and 2.5 min (72 k-points, 14 steps) on 4 vCPUs.", "r²SCAN relaxation, 2 runs (16 atoms, 72 k-points, spin-polarised): 7 s (12 steps) and 9 s (15 steps) on one H100 GPU.", "r²SCAN single point with band energies, 3 runs (16 atoms, 240 k-points, spin-polarised): from 2.9 min (bands at 30 k-points) to 4.7 min (bands at 42 k-points) on 4 vCPUs (Intel Xeon), summing to 12 min.", "Together these used 5.9 vCPU-hours and 28 s of an H100."]}}